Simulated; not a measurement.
{"formula": "Zn2Ge2AsP3", "space_group": "C2", "property": "piezoelectric response", "method": {"name": "r²SCAN, from the Berry phases and stresses of strained cells, the Born charges and the vibrations at Γ, at 0 K", "program": "dft", "known_error": "In our tests of r²SCAN on three crystals like wurtzite, d₃₃ was 2 to 20% from the measured one, and a soft crystal's coefficients, or those whose electrons' and atoms' parts largely cancel, can be much further off."}, "notes": ["The coefficients are the independent ones of one domain, in Voigt's notation, with x along a and y in the plane of a and b. e is for a held strain, and d for a free crystal.", "The remaining notes are on the crystal's structure and ground state.", "The gap in r²SCAN is typically 20 to 30% too narrow, by our tests."], "caution": "Some of these results are doubtful; see the notes after them.", "values": {"largest_longitudinal_e_C_per_m2": 0.12, "largest_longitudinal_d_pC_per_N": 0.8, "largest_shear_d_pC_per_N": 1.7, "size_of_hydrostatic_d_pC_per_N": 0.4, "largest_longitudinal_g_mV_m_per_N": 7.3, "largest_thickness_coupling_k2_percent": 0.1, "largest_shear_thickness_coupling_k2_percent": 0.1, "largest_clamped_film_e31f_C_per_m2": 0.11, "largest_harvesting_figure_GPa": 0.1, "e_C_per_m2": {"e14": 0.08, "e16": -0.08, "e21": -0.08, "e22": -0.01, "e23": 0.0, "e25": 0.05, "e34": 0.06, "e36": 0.03}, "d_pC_per_N": {"d14": 1.2, "d16": -1.2, "d21": -0.5, "d22": 0.1, "d23": 0.0, "d25": 0.8, "d34": 0.9, "d36": 0.4}, "elastic_constants_GPa": {"C11": 150, "C12": 56.7, "C13": 36.5, "C22": 129, "C23": 56.0, "C33": 149, "C44": 65.9, "C55": 46.8, "C66": 67.3, "C15": -15.5, "C25": 0.9, "C35": 14.7, "C46": 0.1}}, "structure": {"cell": {"a": 12.141, "b": 5.493, "c": 5.511, "beta": 116.75}, "sites": [["Zn", "4c", 0.1291, 0, 0.87], ["Ge", "4c", 0.1264, 0.5134, 0.3812], ["As", "2a", 0, 0.2565, 0], ["P", "2b", 0, 0.7553, 0.5], ["P", "4c", 0.2501, 0.2593, 0.7442]], "relaxed_in": "r²SCAN", "starting_structure": "a calculated one from the Open Quantum Materials Database"}, "ground_state": {"method": "r²SCAN", "program": "dft", "energy_above_hull_meV_per_atom": 4, "magnetic_order": "none"}, "notes_on_the_results": {"notes": ["The longitudinal e is largest in size along (x, y, z) = (−0.76, 0.59, 0.28), at −0.12 C/m². Of that, −0.75 comes from the electrons with the atoms held, and +0.63 from the atoms' shifts.", "A plate's most nearly longitudinal thickness vibration has a coupling k² of up to 0.1%, with the plate's normal along (x, y, z) = (−0.75, 0.60, 0.29). Along it, the static permittivity with the cell held is 12.8, and the stiffness against stretching is 170 GPa. A shear thickness vibration's k² is up to 0.1%, with the normal along (x, y, z) = (−0.94, 0.00, 0.33).", "In a film that its substrate holds in the plane, the transverse coefficient e₃₁,f, which is the charge on its faces for a stretch in the plane, is up to 0.11 C/m² in size, with the film's normal along (x, y, z) = (0.89, 0.04, 0.45). The harvesting figure e₃₁,f²/ε is up to 0.1 GPa, with the normal along (x, y, z) = (0.89, 0.05, 0.45), where the film's relative permittivity is 13.0.", "In size, the largest longitudinal d is 0.8 pC/N, along (x, y, z) = (−0.76, 0.56, 0.31). The largest voltage coefficient g of a plate with electrodes on its faces, which is d over the free crystal's permittivity, both along its normal, is 7.3 mV m/N, along (x, y, z) = (−0.76, 0.57, 0.32). The largest shear coefficient of any cut is 1.7 pC/N in size, with the field along (x, y, z) = (0.90, 0.00, 0.43), and the shear in the plane normal to the field. The hydrostatic coefficient, which is the polarisation that an equal pressure on all sides gives, is 0.4 pC/N in size. For a field along the polar axis, in whichever sense gives the larger result, the least of the three principal strain coefficients is −0.2 pC/N. That is no further from zero than its error of 0.8 pC/N, so its sign isn't settled.", "The electrons' and the atoms' parts largely cancel, so e and the figures that follow from it are rough."]}, "run_times": {"this_property": ["r²SCAN DFPT Γ-point phonons, permittivity and Born charges with their ground state (8 atoms, 96 k-points, 1,728-point k-mesh for the field's response in a reduced basis): 9.8 min on 16 vCPUs (AMD EPYC).", "r²SCAN single point with Berry-phase polarisation, 9 runs (8 atoms, 6×6×6 k-mesh): 32 to 69 s each on 4 vCPUs, summing to 6.5 min.", "Together these used 3.0 vCPU-hours."]}}